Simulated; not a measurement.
{"formula": "CsMgPO4·6H2O", "space_group": "P6_3mc", "property": "large polarons", "method": {"name": "r²SCAN+rVV10, by Fröhlich's model and Feynman's solution of it, from the band masses, the Born charges and the vibrations at Γ, with the response to a field in r²SCAN", "program": "dft", "known_error": "In our tests on six simple semiconductors and halides, the electrons' coupling lay within 20% of the value that follows from measurements in five (listed by Devreese, arXiv:cond-mat/0004497) and was half of it in CuCl (whose measured phonon we took from memory), and holes, edges of d or f bands and compounds of Pb, Bi or Po weren't tested."}, "notes": ["Masses are in electron masses, at the polar phonons' energy from each band edge, and α is the Fröhlich coupling. The model leaves out short-range forces, which can trap a carrier whatever its α.", "The remaining notes are on the crystal's structure and ground state.", "The gap in r²SCAN+rVV10 is typically 20 to 30% too narrow, by our tests."], "caution": "Some of these results are doubtful; see the notes after them.", "structure": {"cell": {"a": 6.8, "c": 12.026}, "sites": [["Cs", "2b", "1/3", "2/3", -0.0049], ["Mg", "2b", "1/3", "2/3", 0.3807], ["H", "6c", 0.116, 0.884, 0.4264], ["H", "6c", 0.1626, 0.8374, 0.5516], ["H", "12d", 0.0195, 0.393, 0.7439], ["P", "2a", 0, 0, 0.2219], ["O", "2a", 0, 0, 0.3503], ["O", "6c", 0.124, 0.876, 0.6805], ["O", "6c", 0.186, 0.814, 0.4722], ["O", "6c", 0.4801, 0.5199, 0.2838]], "relaxed_in": "r²SCAN+rVV10", "starting_structure": "a measured one from the Crystallography Open Database"}, "values": {"electron_frohlich_coupling": null, "electron_polaron_binding_meV": null, "electron_polaron_mass_m_e": null, "hole_frohlich_coupling": null, "hole_polaron_binding_meV": null, "hole_polaron_mass_m_e": null, "mean_longitudinal_polar_phonon_meV": null}, "ground_state": {"method": "r²SCAN+rVV10", "program": "dft", "energy_above_hull_meV_per_atom": 0, "magnetic_order": "none"}, "notes_on_the_results": {"notes": ["A vibration at Γ is too near zero to tell whether the crystal would distort. It lies at 18i cm⁻¹, and its kinetic energy is 97% O.", "ε∞ is 2.30. What follows is for the undistorted crystal, and leaves out any vibration that stays imaginary with the long wave's own field. By the others, 1/ε∞ − 1/ε₀, as a mean over directions, is 0.287. The longitudinal polar modes that screen most lie between 8 and 398 meV. One mean stands for them only roughly. Of all this, only ε∞ counts as a value.", "Electrons, at Γ: the conductivity mass is 0.48, and α uses ⟨√m⟩² = 0.48. Summed over the polar modes, α is 4.29, and with a mean phonon of 44 meV the length √(ħ/2mω) is 13.4 Å. The polaron is bound by 202 meV, and its mass is 1.4. None of these numbers for the electrons counts as a value, since the crystal may distort.", "Holes, at Γ: the conductivity mass is 1.7, and α uses ⟨√m⟩² = 12, over 3 bands. Summed over the polar modes, α is 21.24, and with a mean phonon of 44 meV the length √(ħ/2mω) is 2.7 Å. The polaron is bound by 2240 meV, and its mass is 710. With the band's anisotropy, the coupling is taken to add to the polaron's mass as α = 13.03 would in a round band. The bands' mixing, which is left out, would make the polaron heavier. By direction and band, the masses run from about 2.3 to 40 or more, so one mass stands for them only roughly. The polaron's binding and mass are unsure, since so strongly coupled a carrier may well trap itself and hop, which a large polaron's model doesn't describe. None of these numbers for the holes counts as a value, since the crystal may distort, and since in some directions their band turns back short of the energy at which its mass is fitted, which can make the conductivity mass several times too light, and since in r²SCAN+rVV10 another valley at M, or a flat stretch of the band, lies within 0.05 eV of their edge, and the model leaves that out."]}, "run_times": {"this_property": ["r²SCAN+rVV10 finite-difference Γ-point phonons with their ground state (50 atoms, 32 k-points): 5.2 min on 16 vCPUs (Intel Xeon).", "r²SCAN DFPT permittivity and Born charges with their ground state (50 atoms, 32 k-points, further k-points of its own for the field's response): 28 s on 16 vCPUs (AMD EPYC).", "r²SCAN+rVV10 single point with band energies, 3 runs (50 atoms, 32 k-points): from 13 s (bands at 5 k-points) to 29 s (bands at 42 k-points) on 16 vCPUs (Intel Xeon), summing to 57 s.", "Together these used 1.8 vCPU-hours."]}}